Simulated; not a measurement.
{"formula": "Rb2PtI6", "space_group": "Fm-3m", "property": "Bader charges", "method": {"name": "r²SCAN+rVV10, with Bader's analysis of the density", "program": "our DFT code", "known_error": "In our tests on over 100 crystals, our DFT code's and VASP's mean charges of an element differed by 0.01 e in the median, and by about 0.3 e at most, in perchlorates, where our DFT code's match a calculation with all the electrons."}, "notes": ["A Bader charge is not an oxidation state: in a salt it's usually smaller, and in an alloy it also counts how the atoms share the space.", "Our own script averages the atoms' charges, and gives any maximum of the density on a bond between two like atoms of a non-metal or metalloid to those atoms.", "The values leave out spin–orbit coupling."], "caution": "The crystal's structure or ground state is in some doubt; see the notes after the results.", "structure": {"cell": {"a": 11.178}, "sites": [["Rb", "8c", 0.25, 0.25, 0.25], ["Pt", "4a", 0, 0, 0], ["I", "24e", 0.2403, 0, 0]], "relaxed_in": "r²SCAN+rVV10", "starting_structure": "a measured one from the Crystallography Open Database"}, "values": {"mean_charges_e": {"Rb": 0.85, "Pt": 0.14, "I": -0.31}, "mean_basin_volumes_Å3": {"Rb": 29.9, "Pt": 18.4, "I": 45.1}}, "ground_state": {"method": "r²SCAN+rVV10", "program": "our DFT code", "energy_above_hull_meV_per_atom": 0, "magnetic_order": "none"}, "notes_on_the_results": {"notes": ["The remaining notes are on the crystal's structure and ground state.", "An estimate puts this formula's other structure higher. It rests on a stored DFT result in our DFT code's r²SCAN, shifted by a fit to the scale of our DFT code's r²SCAN+rVV10. Only the shift depends on a structure that a learned potential relaxed.", "In r²SCAN+rVV10, a gap as narrow as this crystal's is often half the real one, or less."]}, "run_times": {"this_property": ["Our DFT code, r²SCAN+rVV10 single point with Bader charges (9 atoms, 5×5×5 k-mesh): 21 s on 4 vCPUs (AMD EPYC)."]}}